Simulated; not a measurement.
{"formula": "Sr3Cu3(PO4)4", "space_group": "C2/c", "property": "orbital make-up of the electronic states", "method": {"name": "r²SCAN+U (U = 3 eV on Cu), with Löwdin's projections of the states", "program": "our DFT code", "known_error": "In our tests on eleven compounds of Cr to Ni, VASP's U, which acts on other orbitals than our DFT code's, gave the d states 1 to 9 points more of the valence edge, in one made the lowest empty state another band's, and moved the d states' centre up by up to 0.4 eV and the anion's p down by up to 0.6 in the five where those were compared, while another choice of orbitals often changes a share by 10 to 60% of itself."}, "notes": ["Our DFT code projects the states on free atoms' orbitals, made orthogonal by Löwdin's method, and our own script averages over energy, so counts and shares are approximate.", "A shell's centre is the mean energy of the middle 80% of its filled states, over all its element's atoms, and its marks are the means around their 10% and 90% points. Its count includes its share of the bonds, so a formally empty shell has one too.", "What a shell has below the lowest energy that is counted, as in the 2s bands of N, O and F, is left out, so its count can be short.", "Energies are from the valence-band top, and states are counted down to −12 eV. A shell may have gaps between its marks, so its centre is a mean and needn't be a level. Weight in a distant band can pull a mark far out, and the centre too.", "The U lowers the filled states of the shell that it acts on and raises the empty ones, so these figures depend on its size.", "The shares of the highest filled and the lowest empty state are means over any states that are degenerate with them. Those within 0.3 eV can differ, since a flatter band nearby can outweigh that state.", "The rest of the states lies in shells that aren't named, such as most elements' outer s, or in no orbital, as between the atoms. Most metals' empty p shells aren't projected on, so their neighbours' counts and shares take in part of that weight.", "The empty d shell of Sr is projected on for the shares, and not for the counts.", "The d shell of Sr is wide enough to take in part of the neighbours' states, so its weight in the filled states can be too high.", "The remaining notes are on the crystal's structure and ground state.", "In our tests on ten oxides and oxychlorides of divalent Cu, the gap in r²SCAN with a U missed measured ones by 0.4 eV on average, and was from 1.0 too narrow to 0.4 too wide.", "r²SCAN+U can choose the wrong magnetic order, or give one to a crystal that really has none."], "caution": "The crystal's structure or ground state is in some doubt; see the notes after the results.", "structure": {"cell": {"a": 18.127, "b": 4.92, "c": 17.339, "beta": 117.19}, "sites": [["Sr", "4e", 0, 0.2173, 0.25], ["Sr", "8f", 0.1521, 0.193, 0.1383], ["Cu", "4c", 0.25, 0.25, 0], ["Cu", "8f", 0.1007, 0.2343, 0.4698], ["P", "8f", 0.0177, 0.2999, 0.6012], ["P", "8f", 0.2197, 0.2439, 0.3806], ["O", "8f", 0.0072, 0.3886, 0.1133], ["O", "8f", 0.0476, 0.1519, 0.6873], ["O", "8f", 0.0639, 0.1917, 0.9697], ["O", "8f", 0.0907, 0.2846, 0.5767], ["O", "8f", 0.135, 0.289, 0.3785], ["O", "8f", 0.2149, 0.0716, 0.5451], ["O", "8f", 0.2185, 0.3229, 0.2958], ["O", "8f", 0.2489, 0.0535, 0.9044]], "relaxed_in": "r²SCAN+U (U = 3 eV on Cu)", "starting_structure": "a calculated one from the Materials Project"}, "values": {"filled_shells": {"Cu 3d": {"electrons_per_atom": 9.2, "centre_eV": -3.53, "lower_mark_eV": -5.8, "upper_mark_eV": -1.6}, "P 3p": {"electrons_per_atom": 1.0, "centre_eV": -5.21, "lower_mark_eV": -6.8, "upper_mark_eV": -2.6}, "O 2p": {"electrons_per_atom": 5.1, "centre_eV": -3.08, "lower_mark_eV": -6.6, "upper_mark_eV": -0.8}}, "shares_within_0.3_eV_of_the_valence_band_top_percent": {"O 2p": 79, "Cu 3d": 18, "Sr 4d": 1, "the rest": 2}, "shares_within_0.3_eV_of_the_conduction_band_bottom_percent": {"Cu 3d": 69, "O 2p": 24, "P 3p": 1, "the rest": 5}, "shares_of_the_highest_filled_state_percent": {"O 2p": 76, "Cu 3d": 21, "the rest": 2}, "shares_of_the_lowest_empty_state_percent": {"Cu 3d": 67, "O 2p": 26, "P 3p": 1, "the rest": 6}}, "ground_state": {"method": "r²SCAN+U", "program": "our DFT code", "energy_above_hull_meV_per_atom": 0, "magnetic_order": "antiferromagnetic"}, "notes_on_the_results": {"notes": ["The remaining notes are on the crystal's structure and ground state.", "The electrons with a U may settle in several states, and this is the lowest that a search found in this cell."]}, "run_times": {"this_property": ["Our DFT code, r²SCAN+U single point with density of states, 2 runs (104 atoms, 45 k-points, 176-point k-mesh for the density of states, spin-polarised): 17 to 19 min each on 32 vCPUs (AMD EPYC).", "Of these, the runs added for the analysis of the shells (methods run: r²SCAN+U) used 10 vCPU-hours.", "Of these, the runs added for the analysis of the band edges (methods run: r²SCAN+U) used 9.2 vCPU-hours.", "A calculation may also rest on runs that weren't added for it."]}}